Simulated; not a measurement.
{"formula": "CuAuSe4", "space_group": "P2_1/m", "property": "relaxed structure and formation energy", "method": {"name": "r²SCAN", "program": "dft", "known_error": "On compounds other than oxides and halides in our tests, it missed measured formation enthalpies by 0.06 eV per atom and volumes by 1.6% on average. Its competing phases and elements may have used one too. Put on one zero, their energies agreed within 0.13 meV per atom in nine of ten, but about one magnetic run in fifty ended in another state."}, "notes": ["A learned potential took the relaxation's first steps, and DFT finished it. No distortion of lower symmetry was looked for, except any that an order of spins or orbitals brings, so the crystal may be unstable against one.", "The values with spin–orbit coupling rest on a further run, with no atom moved. All the others leave it out.", "The hull is built from a list of measured and predicted phases of these elements, in the same method. Most of those were relaxed by a learned potential and then loosely by DFT, which in a few left the potential's cell as it was.", "In our tests the cohesive energies of 22 transition metals missed by 0.4 eV per atom on average, and a compound carries its elements' errors in proportion.", "A label such as Se1 counts that element's sites, in the structure's order.", "The formation energy is relative to fcc Cu, fcc Au and trigonal Se.", "Our list of phases has no other structure of this formula, so none was compared.", "r²SCAN puts Cu's and Ag's filled d levels too high, so such a compound's gap is typically 0.6 to 1.1 eV too narrow, and can close."], "caution": "Some of these results are doubtful; see the notes after them.", "values": {"formation_energy_eV_per_atom": -0.117, "energy_above_hull_meV_per_atom": 0, "cohesive_energy_eV_per_atom": 3.02, "band_gap_eV": 0.11, "gap_is_direct": false, "least_direct_gap_eV": 0.66, "density_g_per_cm3": 7.06, "volume_Å3_per_atom": 22.6, "magnetic_order": "none", "formation_energy_with_spin_orbit_eV_per_atom": -0.119, "band_gap_with_spin_orbit_eV": 0.13, "least_direct_gap_with_spin_orbit_eV": 0.68, "dimensions_of_bonding": 3, "is_polar": false, "nearest_neighbours_Å": {"Cu–Se": 2.4, "Se–Se": 2.41, "Au–Se": 2.5}, "neighbours": {"Cu": "4 Se (1 at 2.40, 1 at 2.42 and 2 at 2.46 Å) [CuSe₄, with angles of 98, 100, 101 and 147°]", "Au": "4 Se (2 at 2.50 and 2 at 2.51 Å) [AuSe₄ square, angles 82 to 98°]", "Se1": "1 Cu at 2.40 Å and 2 Se at 2.41 Å", "Se2": "1 Cu at 2.42 Å and 2 Au at 2.51 Å", "Se3": "1 Se at 2.41 Å, 1 Cu at 2.46 Å and 1 Au at 2.50 Å"}, "shortest_distances_of_other_pairs_Å": {"Au–Au": 3.73, "Cu–Au": 3.82}, "lowest_mixture_of_other_formulas": [{"formula": "AuSe", "space_group": "C2/m", "share_of_atoms": 0.333, "formation_energy_eV_per_atom": -0.132, "structure_is_from": "the Materials Project"}, {"formula": "CuSe", "space_group": "P-3m1", "share_of_atoms": 0.333, "formation_energy_eV_per_atom": -0.203, "structure_is_from": "our own calculations"}, {"formula": "Se", "share_of_atoms": 0.333}], "energy_above_that_mixture_meV_per_atom": -5}, "measured": ["Measured at an unlisted temperature: a = 4.318 Å, b = 7.447 Å, c = 8.099 Å and β = 93.33° (Park and Kanatzidis, Inorganic Chemistry, 2001; COD 4331413). The relaxed volume is 4.3% larger. In the measured cell, the relaxed fractional coordinates put every atom within 0.09 Å of its measured place.", "The measured optical gap is about 0.52 eV, at room temperature, by diffuse reflectance, taken here to be of the form with space group P2_1/m (Park and Kanatzidis, Inorganic Chemistry, 2001).", "Measured: volume 21.67 Å³/atom (diffraction)."], "structure": {"cell": {"a": 4.488, "b": 7.453, "c": 8.124, "beta": 93.62}, "sites": [["Cu", "2e", 0.4605, 0.25, 0.3385], ["Au", "2a", 0, 0, 0], ["Se", "2e", 0.5676, 0.25, 0.632], ["Se", "2e", 0.6541, 0.25, 0.0675], ["Se", "4f", 0.1038, 0.4995, 0.3054]], "relaxed_in": "r²SCAN", "before_relaxation": {"source": "a measured one from the Crystallography Open Database", "space_group": "P2_1/m", "cell": {"a": 4.318, "b": 7.447, "c": 8.099, "beta": 93.33}, "sites": [["Cu", "2e", 0.4752, 0.25, 0.3423], ["Au", "2a", 0, 0, 0], ["Se", "2e", 0.5742, 0.25, 0.6384], ["Se", "2e", 0.6445, 0.25, 0.0623], ["Se", "4f", 0.0838, 0.5013, 0.3049]]}}, "notes_on_the_results": {"notes": ["With a gap as narrow as this crystal's, r²SCAN can put the wrong valley lowest, as it does in Ge.", "Through its 4 Se, Cu shares corners with 4 Au. Through its 4 Se, Au shares corners with 4 Cu and 2 Au (Au–Se–Au 96°).", "The relaxed crystal is itself among the listed phases, one from the Materials Project, and the Materials Project or the COD lists a sample in its space group.", "No moments survive from a start with parallel spins.", "The band gap is indirect, from a point near k = (0.51, 0, −0.42) to Γ. The least direct gap lies at a point near k = (0, 0.17, 0). Here k is in the reciprocal axes of the conventional cell."]}, "run_times": {"relaxation_and_ground_state": ["r²SCAN single point, 5 runs (12 atoms): from 10 s (54 k-points, light settings) to 19 s (160 k-points) on 4 vCPUs (AMD EPYC), summing to 68 s.", "r²SCAN single point (12 atoms, 192 k-points): 10 s on 16 vCPUs (AMD EPYC).", "r²SCAN relaxation (12 atoms, 72 k-points, 7 steps): 9 s on 16 vCPUs (AMD EPYC).", "r²SCAN single point with band energies, 2 runs (12 atoms, 90 k-points): 6 s (bands at 41 k-points) and 14 s (bands at 163 k-points) on 16 vCPUs (AMD EPYC).", "r²SCAN single point with band energies (12 atoms, 90 k-points, bands at 30 k-points): 19 s on 4 vCPUs (AMD EPYC).", "r²SCAN+SOC single point with band energies (12 atoms, 54 k-points, bands at 15 k-points): 15 s on 16 vCPUs (AMD EPYC).", "Together these used 20 vCPU-minutes."]}}